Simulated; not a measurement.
{"formula": "Sr2Ag5In4", "space_group": "Fmmm", "property": "optical response and colour of a metal", "method": {"name": "r²SCAN", "program": "dft", "known_error": "In our tests on 21 metals, its reflectance near 633 nm missed the measured one by 4 percentage points in the median, but by 19 to 28 in copper, TiN and AuAl₂, and in an earlier test by 38 in VN."}, "notes": ["The spectrum is that of independent particles, without local fields or spin–orbit coupling. The free electrons' damping isn't calculated, but taken as 0.1 eV. The transitions between bands are smeared by 0.1 eV, and their lifetimes, which would smooth peaks and dips, are left out.", "A reflectance is a flat surface's at normal incidence, and the colour is that of its mirror reflection in daylight. They and ε are means over polarisations. The film is free-standing and has that mean ε, and the sunlight is AM1.5G. The sphere is far smaller than the wavelength, and a value for a range is a mean over photon energy.", "r²SCAN puts the filled d bands of Ag too high, so any transitions from them begin too low, in a true metal by some tenths of an eV.", "The lowest plasmon is taken as the first energy at which ε₁ rises through zero with an ε₂ under 2, or under 5 if that zero is sharp. The strongest peak of energy loss can lie far higher. Over 8 eV ε₁ often grazes zero, so the plasmon can be many eV wide, and another zero could have counted. Its energy hasn't been tested against measurement."], "values": {"unscreened_plasma_energy_of_free_electrons_eV": 3.62, "least_unscreened_plasma_energy_over_polarisations_eV": 3.39, "polarisation_of_plasmon_and_onset": "none, as they are those of the mean ε", "lowest_plasmon_eV": 8.82, "interband_onset_eV": null, "reflectance_percent": {"450 nm": 60, "550 nm": 61, "633 nm": 63, "650 nm": 64}, "permittivity_at_633_nm": {"ε1": -8.4, "ε2": 17}, "interband_ε2": {"0.5 eV": 55, "0.75 eV": 64, "1 eV": 49, "1.25 eV": 31, "1.5 eV": 26, "2 eV": 17, "3 eV": 9.0, "5 eV": 3.0}, "plasmonic_quality_−ε1/ε2_at_633_nm": 0.48, "colour_CIELAB": {"L*": 83, "a*": -1, "b*": 1, "C*": 2}, "sunlight_absorbed_by_an_opaque_piece_percent": 35, "daylight_through_a_10_nm_film_percent": 25, "width_of_hyperbolic_range_eV": 0.0, "absorption_of_a_small_sphere_in_water_um2_per_um3": {"400 to 700 nm": 19, "700 to 1350 nm": 4.6}, "mean_interband_ε2_from_800_to_2500_nm": 45}, "structure": {"cell": {"a": 5.949, "b": 10.386, "c": 17.831}, "sites": [["Sr", "8i", 0, 0, 0.3487], ["Ag", "4a", 0, 0, 0], ["Ag", "8e", 0.25, 0.25, 0], ["Ag", "8f", 0.25, 0.25, 0.25], ["In", "16m", 0, 0.1594, 0.1271]], "relaxed_in": "r²SCAN", "starting_structure": "a calculated one from the Alexandria database"}, "ground_state": {"method": "r²SCAN", "program": "dft", "energy_above_hull_meV_per_atom": 71, "magnetic_order": "none"}, "notes_on_the_results": {"notes": ["The free electrons' plasma energy is 3.62 eV (3.4 along a, 3.7 along b and 3.8 along c). The mean ε₁ first rises through zero at 0.49 eV, but with an ε₂ of 65 that is too damped to count as a plasmon. The lowest zero that is sharp, or has little loss, is the plasmon at 8.82 eV.", "Up to 8 eV, the mean ε₂ of the transitions between bands has a local peak of 65 at 0.7 eV. It is already over 1 at 0.3 eV, the lowest energy that is looked at, so no onset is given. A clear window, in which it stays under 1 just above the plasmon, is looked for only where the plasmon lies under 5 eV.", "At 633 nm, depending on the polarisation, it reflects 61% along a, 63% along b and 64% along c, a contrast of 2 points by the unrounded values.", "The absorption of a small sphere of it in water has no strong, clear peak between 0.5 and 5 eV, but rises to 148 μm² per μm³ by 5 eV. The sphere's plasmon needs ε₁ near −3.5 and a small ε₂.", "From 0.67 eV to 0.81 eV, ε₁ is negative for one polarisation and positive for another, and that is the widest of several such stretches. But to count as hyperbolic it has to be larger in size than ε₂ in both, and no such range is 0.05 eV wide. Within that stretch it comes nearest at 0.72 eV, where ε is 1.5 + 61i along a, −6.0 + 67i along b and 5.9 + 76i along c."]}, "run_times": {"this_property": ["r²SCAN single point with independent-particle optics (11 atoms, 240 k-points, 120-point k-mesh for the optics, 172 bands, k·p interpolation between the k-points): 2.1 min on 4 vCPUs (AMD EPYC)."]}}